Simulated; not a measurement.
{"formula": "SrAg2TeSe", "space_group": "P3m1", "property": "dielectric response", "method": {"name": "r²SCAN perturbation theory for the field, and r²SCAN+rVV10 finite displacements for the vibrations, at 0 K", "program": "dft", "known_error": "In our tests against measurements, in r²SCAN, electronic permittivities over 5, in transition metals' compounds, were typically 16% too high (12 crystals), and static ones under 20 in those compounds were 13% off (10, mostly measured at room temperature)."}, "notes": ["In our tests on crystals that have gaps under 1.5 eV and no Pb or Bi, the electronic permittivity was up to 40% off.", "The indices and the reflectance, at normal incidence, hold well below the gap and above the vibrations, and the polarisability is by Clausius and Mossotti's relation. A single permittivity is a mean over directions, and the single index and the reflectance follow from the mean electronic permittivity. The principal indices are listed lowest first, and the birefringence is their spread.", "Tensors have x along a and y in the plane of a and b, and a Born tensor is that of the atom at its site's listed position, with a row for each direction of the field. An element's sites are numbered in the structure's order.", "The listed frequencies are harmonic, at Γ and transverse, with each degenerate set given once. Stability away from Γ wasn't calculated.", "The static permittivity is for a cell that keeps its shape, so it leaves out any part from a piezoelectric strain.", "The values leave out spin–orbit coupling.", "The remaining notes are on the crystal's structure and ground state.", "r²SCAN+rVV10 puts Cu's and Ag's filled d levels too high, so such a compound's gap is typically 0.6 to 1.1 eV too narrow, and can close.", "With spin–orbit coupling a gap in r²SCAN+rVV10 is usually too narrow, so it needn't be nearer the real one than the gap without."], "caution": "Some of these results are doubtful; see the notes after them.", "values": {"static_permittivity": 13.6, "electronic_permittivity": 7.57, "ionic_permittivity": 5.98, "refractive_index": 2.75, "principal_refractive_indices": [2.747, 2.747, 2.761], "birefringence": 0.014, "reflectance_below_the_gap": 0.218, "electronic_polarisability_Å3_per_formula_unit": 21.8, "static_permittivity_tensor": [[14.0, 0, 0], [0, 14.0, 0], [0, 0, 12.7]], "electronic_permittivity_tensor": [[7.55, 0, 0], [0, 7.55, 0], [0, 0, 7.62]], "born_charges_e": [{"site": "Ag1", "mean": 1.22, "tensor": [[1.31, 0, 0], [0, 1.31, 0], [0, 0, 1.05]]}, {"site": "Ag2", "mean": 1.15, "tensor": [[1.17, 0, 0], [0, 1.17, 0], [0, 0, 1.1]]}, {"site": "Sr", "mean": 2.58, "tensor": [[2.44, 0, 0], [0, 2.44, 0], [0, 0, 2.87]]}, {"site": "Te", "mean": -2.3, "tensor": [[-2.27, 0, 0], [0, -2.27, 0], [0, 0, -2.37]]}, {"site": "Se", "mean": -2.65}], "infrared_active_frequencies_cm-1": [43, 67, 68, 109, 119, 132, 139, 153], "permittivity_that_each_adds": [0.27, 0.0, 1.12, 0.38, 0.15, 2.76, 1.09, 0.21], "other_optical_frequencies_cm-1": [], "highest_polar_longitudinal_frequency_cm-1": 178}, "structure": {"cell": {"a": 4.533, "c": 7.465}, "sites": [["Ag", "1a", 0, 0, 0], ["Ag", "1b", "1/3", "2/3", 0.2314], ["Sr", "1c", "2/3", "1/3", 0.6442], ["Te", "1a", 0, 0, 0.3792], ["Se", "1b", "1/3", "2/3", 0.8646]], "relaxed_in": "r²SCAN+rVV10", "starting_structure": "a calculated one from the Open Quantum Materials Database"}, "ground_state": {"method": "r²SCAN+rVV10", "program": "dft", "energy_above_hull_meV_per_atom": 82, "magnetic_order": "none"}, "notes_on_the_results": {"notes": ["The least direct gap is only 0.80 eV in r²SCAN+rVV10, whose gaps are usually too narrow, so the electronic permittivity and the figures that grow with it may be too large. In our tests r²SCAN's ε∞ was 7% above measurement in GaAs, but 29% in Cu₂O, whose band edge has d states.", "Of the 5.98 that the ions add to the mean permittivity, 2.76 comes from the vibration at 132 cm⁻¹ (kinetic energy 53% Sr and 41% Se), 1.12 from that at 68 cm⁻¹ (51% Ag, 27% Sr and 21% Se) and 1.09 from that at 139 cm⁻¹ (67% Sr and 30% Te). The lowest vibration that adds 0.1 or more is at 43 cm⁻¹ (77% Ag and 17% Te), and adds 0.27. The polar vibrations' mean frequency, weighted by what each adds and taken over inverse squares, is 95 cm⁻¹.", "The lowest optical vibration's kinetic energy is 77% Ag and 17% Te, and the highest one's 67% Se and 23% Te."]}, "run_times": {"this_property": ["r²SCAN+rVV10 finite-difference Γ-point phonons with their ground state (5 atoms, 320 k-points): 59 s on 16 vCPUs (Intel Xeon).", "r²SCAN DFPT permittivity and Born charges with their ground state (5 atoms, 320 k-points, further k-points of its own for the field's response): 40 s on 16 vCPUs (Intel Xeon).", "Together these used 26 vCPU-minutes."]}}